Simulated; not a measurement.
{"formula": "CoBO3", "space_group": "R-3c", "property": "relaxed structure and formation energy", "method": {"name": "r²SCAN+U (U = 2.3 eV on Co)", "program": "dft", "known_error": "On oxides and halides with a U in our tests, it missed measured formation enthalpies by 0.03 eV per atom and volumes by 1% on average. Its competing phases and elements may have used one too. Put on one zero, their energies agreed within 0.13 meV per atom in nine of ten, but about one magnetic run in fifty ended in another state."}, "notes": ["A learned potential took the relaxation's first steps, and DFT finished it. No distortion of lower symmetry was looked for, except any that an order of spins or orbitals brings, so the crystal may be unstable against one.", "The hull is built from a list of measured and predicted phases of these elements, in the same method. Most of those were relaxed by a learned potential and then loosely by DFT, which in a few left the potential's cell as it was.", "The energies of the metals with a U, and of O₂, F₂ and Cl₂, each have a shift that is fitted to measured formation enthalpies.", "The formation energy is relative to Co's fitted energy, α-rhombohedral B and O₂'s fitted energy.", "In a compound of low-spin Fe, Co or Ni without moments, the gap in r²SCAN+U can be too wide as well as too narrow."], "structure": {"cell": {"a": 4.456, "c": 13.67}, "sites": [["Co", "6b", 0, 0, 0], ["B", "6a", 0, 0, 0.25], ["O", "18e", 0.3081, 0, 0.25]], "relaxed_in": "r²SCAN+U (U = 2.3 eV on Co)", "before_relaxation": {"source": "a calculated one from the Open Quantum Materials Database", "space_group": "R-3c", "cell": {"a": 4.563, "c": 14.111}, "sites": [["Co", "6b", 0, 0, 0], ["B", "6a", 0, 0, 0.25], ["O", "18e", 0.3026, 0, 0.25]]}}, "values": {"formation_energy_eV_per_atom": -1.884, "energy_above_hull_meV_per_atom": 49, "band_gap_eV": 1.86, "gap_is_direct": false, "least_direct_gap_eV": 1.93, "density_g_per_cm3": 4.99, "volume_Å3_per_atom": 7.84, "magnetic_order": "none", "dimensions_of_bonding": 3, "is_polar": false, "nearest_neighbours_Å": {"B–O": 1.37, "Co–O": 1.92}, "neighbours": {"Co": "6 O at 1.92 Å [CoO₆ octahedron]", "B": "3 O at 1.37 Å", "O": "1 B at 1.37 Å and 2 Co at 1.92 Å"}, "shortest_distances_of_other_pairs_Å": {"Co–Co": 3.44}, "lowest_mixture_of_other_formulas": [{"formula": "CoB4O7", "space_group": "Pbca", "share_of_atoms": 0.6, "formation_energy_eV_per_atom": -2.457, "structure_is_from": "the Materials Project"}, {"formula": "Co3O4", "space_group": "Fd-3m", "share_of_atoms": 0.35, "formation_energy_eV_per_atom": -1.309, "structure_is_from": "the Materials Project"}, {"formula": "O2", "share_of_atoms": 0.05}], "energy_above_that_mixture_meV_per_atom": 49}, "notes_on_the_results": {"notes": ["Through its 6 O, Co shares corners with 6 Co (Co–O–Co 127°) and 6 B. Through its 3 O, B shares corners with 6 Co.", "Learned potentials relaxed some other structures of this formula and put them higher, and DFT didn't calculate them. The nearest are in space groups P-1 and C2/c, and are estimated to lie about 125 and 160 meV per atom higher.", "The relaxed crystal is itself among the listed phases, one built by analogy with a form of FeBO₃.", "This is the lowest state found from six collinear starts. With the two compared states relaxed and with the full k-points, this state lies 220 meV per Co below parallel spins. Of the final runs with clear moments, the lowest is antiferromagnetic, with moments of up to 3.0 μB, and lies 113 meV per Co above the ground state.", "Occupations of the d shells' natural orbitals, out of 1 for each spin, with U = 2.3 eV on Co: Co, 1.00, 0.99 × 2, 0.31 × 2 in both spins.", "A run that starts from free atoms' orbitals, with high parallel spins, ends instead in a metal with moments of 2.0 μB. That lies 91 meV per atom above the lowest state that a search of the orbitals finds, with both on a starting guess that a learned potential had relaxed and DFT hadn't.", "The band gap is indirect, from a point near k = (0.22, 0.39, 1) to the zone-boundary point k = (0, 0.5, 1). The least direct gap lies at the zone-boundary point k = (0, 0.5, 1). Here k is in the reciprocal axes of the conventional cell."]}, "run_times": {"relaxation_and_ground_state": ["The learned potential PET-OMat, first guess at the structure, which DFT may not use (10 atoms): 10 s on 4 vCPUs (AMD EPYC).", "r²SCAN+U single point, 14 runs (10 atoms): from 4 s (72 k-points, light settings) to 16 s (100 k-points, spin-polarised) on 4 vCPUs (AMD EPYC), summing to 2.3 min.", "r²SCAN+U single point, 5 runs (spin-polarised): from 9 s (20 atoms, 96 k-points, light settings) to 23 s (10 atoms, 1,089 k-points) on 16 vCPUs (AMD EPYC), summing to 75 s.", "r²SCAN+U search for the lowest filling of the orbitals, 2 runs (10 atoms, spin-polarised, light settings): 55 s (30 k-points) and 3.4 min (50 k-points) on 4 vCPUs (AMD EPYC).", "r²SCAN+U relaxation, 7 runs: from 10 s (10 atoms, 100 k-points, spin-polarised, 7 steps) to 32 s (10 atoms, 400 k-points, spin-polarised, 13 steps) on 16 vCPUs (AMD EPYC), summing to 2.2 min.", "r²SCAN+U single point with band energies, 2 runs (10 atoms, 480 k-points): 14 s (bands at 29 k-points) and 15 s (bands at 91 k-points) on 4 vCPUs (AMD EPYC).", "Together these used 85 vCPU-minutes."]}}